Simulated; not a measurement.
{"formula": "ZnP2", "space_group": "P4_32_12", "property": "relaxed structure and formation energy", "method": {"name": "r²SCAN", "program": "dft", "known_error": "On compounds other than oxides and halides in our tests, it missed measured formation enthalpies by 0.06 eV per atom and volumes by 1.6% on average. Its competing phases and elements may have used any of our builds. Put on one zero, their energies agreed within 0.13 meV per atom in nine of ten, but about one magnetic run in fifty ended in another state."}, "notes": ["A learned potential took the relaxation's first steps, and DFT finished it. No distortion of lower symmetry was looked for, except any that an order of spins or orbitals brings, so the crystal may be unstable against one.", "The hull is built from a list of measured and predicted phases of these elements, in the same method. Most of those were relaxed by a learned potential and then loosely by DFT, which in a few left the potential's cell as it was.", "A label such as P1 counts that element's sites, in the structure's order.", "The formation energy is relative to hcp Zn and black P (measured enthalpies usually start from red P or else from white P, which lies higher).", "The gap in r²SCAN is typically 20 to 30% too narrow, by our tests."], "caution": "Some of these results are doubtful; see the notes after them.", "values": {"formation_energy_eV_per_atom": -0.331, "energy_above_hull_meV_per_atom": 0, "cohesive_energy_eV_per_atom": 3.08, "band_gap_eV": 1.63, "gap_is_direct": false, "least_direct_gap_eV": 1.75, "density_g_per_cm3": 3.59, "volume_Å3_per_atom": 19.66, "magnetic_order": "none", "dimensions_of_bonding": 3, "is_polar": false, "nearest_neighbours_Å": {"P–P": 2.17, "Zn–P": 2.35}, "neighbours": {"Zn": "4 P at 2.35 to 2.40 Å [ZnP₄ tetrahedron, angles 100 to 124°]", "P1": "2 P at 2.17 and 2.22 Å and 2 Zn at 2.37 and 2.38 Å", "P2": "2 P at 2.17 and 2.22 Å and 2 Zn at 2.35 and 2.40 Å"}, "shortest_distances_of_other_pairs_Å": {"Zn–Zn": 3.85}, "lowest_mixture_of_other_formulas": [{"formula": "Zn7P10", "space_group": "Fdd2", "share_of_atoms": 0.63, "formation_energy_eV_per_atom": -0.244, "structure_is_from": "the Materials Project"}, {"formula": "ZnP4", "space_group": "P4_12_12", "share_of_atoms": 0.37, "formation_energy_eV_per_atom": -0.15, "structure_is_from": "the Materials Project"}], "energy_above_that_mixture_meV_per_atom": -122}, "measured": ["Measured at an unlisted temperature: a = 5.066 Å and c = 18.532 Å (Kristallografiya 48, 232, 2003; COD 1539990). The relaxed volume is 0.8% smaller. In the measured cell, the relaxed fractional coordinates put every atom within 0.03 Å of its measured place.", "The measured band gap is about 2.22 eV, an indirect gap, at 4.2 K, by optical absorption, on a single crystal, taken here to be of the form with space group P4_32_12 (Rubenstein and Dean, Journal of Applied Physics, 1970).", "The measured least direct gap is 2.46 eV, at an unstated temperature (quoted by Živković et al., Journal of Physics: Condensed Matter, 2019).", "The measured bulk modulus is 63.6 GPa, by ultrasound, on a single crystal (quoted by Rajpurohit and Sharma, Multidisciplinary Research Journal, 2026).", "The measured isotropic shear modulus is 39.3 GPa, by ultrasound, on a single crystal (quoted by Rajpurohit and Sharma, Multidisciplinary Research Journal, 2026).", "The measured elastic constants are C₁₁ = 102.1 GPa, C₁₂ = 30.8 GPa, C₃₃ = 115.7 GPa, C₄₄ = 42.9 GPa and C₆₆ = 52.1 GPa, by ultrasound, on a single crystal (quoted by Rajpurohit and Sharma, Multidisciplinary Research Journal, 2026).", "A measured gap includes the effects of vibrations and of spin–orbit coupling, which usually narrow it, and an optical one is lower again by the exciton's binding. Where the gap is indirect, a value that isn't said to be direct or indirect may be the lowest direct gap.", "Measured: band gap 2.18 eV (single crystal, 293 K).", "Measured: density 3.51 g/cm³ (tetragonal).", "Measured: formation enthalpy -101.7 kJ/mol (tetragonal, 298 K).", "Measured: volume 19.99 Å³/atom (diffraction).", "Measured: volume 19.82 Å³/atom (diffraction)."], "structure": {"cell": {"a": 5.059, "c": 18.432}, "sites": [["Zn", "8b", 0.1374, 0.3457, 0.1991], ["P", "8b", 0.0087, 0.0178, 0.374], ["P", "8b", 0.1808, 0.6967, 0.441]], "relaxed_in": "r²SCAN", "before_relaxation": {"source": "a measured one from the Crystallography Open Database", "space_group": "P4_32_12", "cell": {"a": 5.066, "c": 18.532}, "sites": [["Zn", "8b", 0.1355, 0.3467, 0.1997], ["P", "8b", 0.0094, 0.0181, 0.374], ["P", "8b", 0.1824, 0.6996, 0.4402]]}}, "notes_on_the_results": {"notes": ["Through its 4 P, Zn shares corners with 4 Zn (Zn–P–Zn 108 to 117°).", "Another structure of this formula, one from the Materials Project in space group P2_1/c, lies 1 meV per atom above the crystal, which counts as a tie, and has nearly the same volume.", "The relaxed crystal is itself among the listed phases, one from the Materials Project, and the Materials Project or the COD lists a sample in its space group.", "No moments survive from a start with parallel spins.", "The band gap is indirect, from a point near k = (0.38, 0.38, 0) to Γ. The least direct gap lies at Γ. Here k is in the reciprocal axes of the conventional cell."]}, "run_times": {"relaxation_and_ground_state": ["r²SCAN single point, 2 runs (24 atoms): 23 s (32 k-points, spin-polarised) and 32 s (98 k-points) on 4 vCPUs (AMD EPYC).", "r²SCAN relaxation (24 atoms, 32 k-points, 5 steps): 10 s on 16 vCPUs (AMD EPYC).", "r²SCAN single point with band energies (24 atoms, 32 k-points, bands at 25 k-points): 11 s on 16 vCPUs (AMD EPYC).", "r²SCAN single point with band energies (24 atoms, 32 k-points, bands at 10 k-points): 18 s on 4 vCPUs (AMD EPYC).", "Together these used 10 vCPU-minutes."]}}